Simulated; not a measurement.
{"series": "Permittivity and gap: perovskite LaAlO₃, as a (111) film under biaxial strain", "what_changes": "the strain", "about": "These values are gathered from the members' own records, and the series may have further members that aren't given here. A pair of members is compared in the methods that have both. The methods disagree on it if two put it in opposite orders, each by more than any stated margin, and it's otherwise too close to tell if one is within that margin. Signs are counted likewise. A percentage is null where the mean size is within the margin. Agreement between methods doesn't show that they're right.", "quantities": [{"quantity": "1000 over the static permittivity normal to the film", "methods_and_checks": ["DFT in VASP at 0 K, in small ordered cells, from structures that the learned potential PET-MAD proposed. Each functional has its own relaxations. A ferroelectric cell's permittivity is that of one frozen domain. So a dopant or strain that makes it more polar can lower it here, and yet raise it at room temperature, by bringing the Curie point nearer. No such permittivity has a check against measurements. Of the checks against measurements that bear on such cells, r²SCAN+rVV10 passed 2 and missed 1, as the members' records say."], "members": [{"member": "−2%", "note": "Its own record lists a doubt.", "r²SCAN+rVV10": 39.6, "PBEsol": 39.9, "LDA": 41.4}, {"member": "0%", "note": "Its own record lists a doubt.", "r²SCAN+rVV10": 39.2, "PBEsol": 39.4, "LDA": 41.0}, {"member": "+2%", "r²SCAN+rVV10": 35.9, "PBEsol": 33.0, "LDA": 36.0}], "agreement": {"margin": 0.5, "all methods": {"on_each_member's_sign": {"agree": 3, "disagree": 0}, "on_each_pair's_order": {"agree": 2, "disagree": 0, "too_close_to_tell": 1}}, "PBEsol against r²SCAN+rVV10": {"on_each_member's_sign": {"agree": 3, "disagree": 0}, "on_each_pair's_order": {"agree": 2, "disagree": 0, "too_close_to_tell": 1}, "mean_difference": -0.8, "mean_absolute_difference_as_percent_of_the_mean_size": 3.0, "mean_absolute_difference_in_changes_between_members_as_percent_of_their_mean_size": 86.5}, "LDA against r²SCAN+rVV10": {"on_each_member's_sign": {"agree": 3, "disagree": 0}, "on_each_pair's_order": {"agree": 2, "disagree": 0, "too_close_to_tell": 1}, "mean_difference": 1.23, "mean_absolute_difference_as_percent_of_the_mean_size": 3.2, "mean_absolute_difference_in_changes_between_members_as_percent_of_their_mean_size": 45.9}}}, {"quantity": "1000 over the mean static permittivity", "methods_and_checks": ["DFT in VASP at 0 K, in small ordered cells, from structures that the learned potential PET-MAD proposed. Each functional has its own relaxations. A ferroelectric cell's permittivity is that of one frozen domain. So a dopant or strain that makes it more polar can lower it here, and yet raise it at room temperature, by bringing the Curie point nearer. No such permittivity has a check against measurements. Of the checks against measurements that bear on such cells, r²SCAN+rVV10 passed 2 and missed 1, as the members' records say."], "members": [{"member": "−2%", "note": "Its own record lists a doubt.", "r²SCAN+rVV10": 43.0, "PBEsol": 42.2, "LDA": 44.2}, {"member": "0%", "note": "Its own record lists a doubt.", "r²SCAN+rVV10": 38.0, "PBEsol": 37.2, "LDA": 39.2}, {"member": "+2%", "r²SCAN+rVV10": 35.6, "PBEsol": 34.9, "LDA": 37.2}], "agreement": {"margin": 0.5, "all methods": {"on_each_member's_sign": {"agree": 3, "disagree": 0}, "on_each_pair's_order": {"agree": 3, "disagree": 0}}, "PBEsol against r²SCAN+rVV10": {"on_each_member's_sign": {"agree": 3, "disagree": 0}, "on_each_pair's_order": {"agree": 3, "disagree": 0}, "mean_difference": -0.767, "mean_absolute_difference_as_percent_of_the_mean_size": 2.0, "mean_absolute_difference_in_changes_between_members_as_percent_of_their_mean_size": 1.4}, "LDA against r²SCAN+rVV10": {"on_each_member's_sign": {"agree": 3, "disagree": 0}, "on_each_pair's_order": {"agree": 3, "disagree": 0}, "mean_difference": 1.33, "mean_absolute_difference_as_percent_of_the_mean_size": 3.4, "mean_absolute_difference_in_changes_between_members_as_percent_of_their_mean_size": 5.4}}}, {"quantity": "the permittivity between fields of ±1 MV/cm normal to the film", "methods_and_checks": ["DFT in VASP at 0 K, in small ordered cells, from structures that the learned potential PET-MAD proposed. Each functional has its own relaxations. For such cells it has no check against measurements."], "members": [{"member": "−2%", "note": "Its own record lists a doubt.", "r²SCAN+rVV10": 25.3, "PBEsol": 25.1, "LDA": 24.2}, {"member": "0%", "note": "Its own record lists a doubt.", "r²SCAN+rVV10": 25.6, "PBEsol": 25.4, "LDA": 24.4}, {"member": "+2%", "r²SCAN+rVV10": 27.9, "PBEsol": 30.3, "LDA": 27.7}], "agreement": {"margin": 0.8, "all methods": {"on_each_member's_sign": {"agree": 3, "disagree": 0}, "on_each_pair's_order": {"agree": 2, "disagree": 0, "too_close_to_tell": 1}}, "PBEsol against r²SCAN+rVV10": {"on_each_member's_sign": {"agree": 3, "disagree": 0}, "on_each_pair's_order": {"agree": 2, "disagree": 0, "too_close_to_tell": 1}, "mean_difference": 0.667, "mean_absolute_difference_as_percent_of_the_mean_size": 3.6, "mean_absolute_difference_in_changes_between_members_as_percent_of_their_mean_size": 100.0}, "LDA against r²SCAN+rVV10": {"on_each_member's_sign": {"agree": 3, "disagree": 0}, "on_each_pair's_order": {"agree": 2, "disagree": 0, "too_close_to_tell": 1}, "mean_difference": -0.833, "mean_absolute_difference_as_percent_of_the_mean_size": 3.2, "mean_absolute_difference_in_changes_between_members_as_percent_of_their_mean_size": 38.5}}}, {"quantity": "the gap, in eV", "methods_and_checks": ["DFT in VASP at 0 K, in small ordered cells, from structures that the learned potential PET-MAD proposed. Each functional has its own relaxations, but for the hybrids and any G₀W₀, which are on the r²SCAN+rVV10 structures. Of the checks against measurements that bear on such cells, HSE06 passed 1 and missed none, as the members' records say."], "members": [{"member": "−2%", "note": "Its own record lists a doubt.", "r²SCAN+rVV10": 4.16, "PBEsol": 3.68, "LDA": 3.64, "HSE06": 5.13, "dielectric-dependent hybrid": 5.51}, {"member": "0%", "note": "Its own record lists a doubt.", "r²SCAN+rVV10": 4.19, "PBEsol": 3.73, "LDA": 3.72, "HSE06": 5.15, "dielectric-dependent hybrid": 5.53}, {"member": "+2%", "r²SCAN+rVV10": 4.37, "PBEsol": 3.96, "LDA": 3.91, "HSE06": 5.4, "dielectric-dependent hybrid": 5.78}], "agreement": {"margin": 0.02, "all methods": {"on_each_member's_sign": {"agree": 3, "disagree": 0}, "on_each_pair's_order": {"agree": 2, "disagree": 0, "too_close_to_tell": 1}}, "PBEsol against r²SCAN+rVV10": {"on_each_member's_sign": {"agree": 3, "disagree": 0}, "on_each_pair's_order": {"agree": 3, "disagree": 0}, "mean_difference": -0.45, "mean_absolute_difference_as_percent_of_the_mean_size": 10.6, "mean_absolute_difference_in_changes_between_members_as_percent_of_their_mean_size": 33.3}, "LDA against r²SCAN+rVV10": {"on_each_member's_sign": {"agree": 3, "disagree": 0}, "on_each_pair's_order": {"agree": 3, "disagree": 0}, "mean_difference": -0.483, "mean_absolute_difference_as_percent_of_the_mean_size": 11.4, "mean_absolute_difference_in_changes_between_members_as_percent_of_their_mean_size": 28.6}, "HSE06 against r²SCAN+rVV10": {"on_each_member's_sign": {"agree": 3, "disagree": 0}, "on_each_pair's_order": {"agree": 2, "disagree": 0, "too_close_to_tell": 1}, "mean_difference": 0.987, "mean_absolute_difference_as_percent_of_the_mean_size": 23.3, "mean_absolute_difference_in_changes_between_members_as_percent_of_their_mean_size": 33.3}, "dielectric-dependent hybrid against r²SCAN+rVV10": {"on_each_member's_sign": {"agree": 3, "disagree": 0}, "on_each_pair's_order": {"agree": 2, "disagree": 0, "too_close_to_tell": 1}, "mean_difference": 1.37, "mean_absolute_difference_as_percent_of_the_mean_size": 32.2, "mean_absolute_difference_in_changes_between_members_as_percent_of_their_mean_size": 33.3}}}]}